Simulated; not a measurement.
{"series": "A metal's adatom takes a ligand from the terrace and desorbs (the metal and its face: Mo on Mo(110); the element that it takes: F; the atoms of that element that it already has: 0; its other ligands, which are O atoms: 2)", "what_changes": "the atoms of that element on the cell's terrace", "about": "These values are gathered from the members' own records, and the series may have further members that aren't given here. A pair of members is compared in the methods that have both. The methods disagree on it if two put it in opposite orders, each by more than any stated margin, and it's otherwise too close to tell if one is within that margin. Signs are counted likewise. A percentage is null where the mean size is within the margin. Agreement between methods doesn't show that they're right.", "quantities": [{"quantity": "the barrier to the ligand's uptake, from the lowest earlier minimum, in eV", "methods_and_checks": ["Plane-wave PAW DFT on slabs in the DFT code, with no zero-point terms. A learned potential proposed the structures, r²SCAN+rVV10 converged them, and any other method is a single point on those. This sort of step hasn't been checked against measurements. In a related check of 14 measured bonds of H, O, Cl and I atoms to metals, r²SCAN+rVV10 overbound by a mean 12% (28% in the four with a halogen), where RPBE erred by 5%. RPBE has no dispersion term, so can put a state that dispersion binds, as it does a large adsorbed molecule, far too high. The methods' agreement is therefore also counted without it. Each member's path starts from just one arrangement. So a difference of several tenths of an eV, or as much as a barrier itself, may only reflect the side from which the ligand comes, or a missed path."], "members": [{"member": "1", "note": "Its own record lists a doubt. It counts from a form of the surface 0.12 eV below the prepared one. One of its adsorbed product's ligands still sits in a hollow of the terrace. The barrier counts from before a move of 2.6 Å to the path's start, whose own saddle wasn't located. Its path ends 0.46 eV above the lowest adsorbed product found. ", "r²SCAN+rVV10": 0.72, "rev-vdW-DF2": 0.65, "RPBE": 0.56}, {"member": "4", "note": "Its own record lists a doubt. It counts from a form of the surface 0.24 eV below the prepared one. One of its adsorbed product's ligands still sits in a hollow of the terrace.", "r²SCAN+rVV10": 0.77, "rev-vdW-DF2": 0.67, "RPBE": 0.57}, {"member": "9", "note": "No path was found."}], "agreement": {"margin": 0.03, "all methods but RPBE": {"on_each_member's_sign": {"agree": 2, "disagree": 0}, "on_each_pair's_order": {"agree": 0, "disagree": 0, "too_close_to_tell": 1}}, "all methods": {"on_each_member's_sign": {"agree": 2, "disagree": 0}, "on_each_pair's_order": {"agree": 0, "disagree": 0, "too_close_to_tell": 1}}, "rev-vdW-DF2 against r²SCAN+rVV10": {"on_each_member's_sign": {"agree": 2, "disagree": 0}, "on_each_pair's_order": {"agree": 0, "disagree": 0, "too_close_to_tell": 1}, "mean_difference": -0.085, "mean_absolute_difference_as_percent_of_the_mean_size": 11.4, "mean_absolute_difference_in_changes_between_members_as_percent_of_their_mean_size": 60.0}, "RPBE against r²SCAN+rVV10": {"on_each_member's_sign": {"agree": 2, "disagree": 0}, "on_each_pair's_order": {"agree": 0, "disagree": 0, "too_close_to_tell": 1}, "mean_difference": -0.18, "mean_absolute_difference_as_percent_of_the_mean_size": 24.2, "mean_absolute_difference_in_changes_between_members_as_percent_of_their_mean_size": 80.0}}}, {"quantity": "the reaction energy of the ligand's uptake, to the lowest adsorbed product found, in eV", "methods_and_checks": ["Plane-wave PAW DFT on slabs in the DFT code, with no zero-point terms. A learned potential proposed the structures, r²SCAN+rVV10 converged them, and any other method is a single point on those. This sort of step hasn't been checked against measurements. In a related check of 14 measured bonds of H, O, Cl and I atoms to metals, r²SCAN+rVV10 overbound by a mean 12% (28% in the four with a halogen), where RPBE erred by 5%. RPBE has no dispersion term, so can put a state that dispersion binds, as it does a large adsorbed molecule, far too high. The methods' agreement is therefore also counted without it."], "members": [{"member": "1", "note": "Its own record lists a doubt. It counts from a form of the surface 0.12 eV below the prepared one. One of its adsorbed product's ligands still sits in a hollow of the terrace.", "r²SCAN+rVV10": 0.09, "rev-vdW-DF2": 0.01, "RPBE": -0.23}, {"member": "4", "note": "Its own record lists a doubt. It counts from a form of the surface 0.24 eV below the prepared one. One of its adsorbed product's ligands still sits in a hollow of the terrace.", "r²SCAN+rVV10": 0.11, "rev-vdW-DF2": 0.0, "RPBE": -0.23}, {"member": "9", "note": "No minimum of the adsorbed product was found."}], "agreement": {"margin": 0.03, "all methods but RPBE": {"on_each_member's_sign": {"agree": 0, "disagree": 0, "too_close_to_tell": 2}, "on_each_pair's_order": {"agree": 0, "disagree": 0, "too_close_to_tell": 1}}, "all methods": {"on_each_member's_sign": {"agree": 0, "disagree": 2}, "on_each_pair's_order": {"agree": 0, "disagree": 0, "too_close_to_tell": 1}}, "rev-vdW-DF2 against r²SCAN+rVV10": {"on_each_member's_sign": {"agree": 0, "disagree": 0, "too_close_to_tell": 2}, "on_each_pair's_order": {"agree": 0, "disagree": 0, "too_close_to_tell": 1}, "mean_difference": -0.095, "mean_absolute_difference_as_percent_of_the_mean_size": 95.0, "mean_absolute_difference_in_changes_between_members_as_percent_of_their_mean_size": null}, "RPBE against r²SCAN+rVV10": {"on_each_member's_sign": {"agree": 0, "disagree": 2}, "on_each_pair's_order": {"agree": 0, "disagree": 0, "too_close_to_tell": 1}, "mean_difference": -0.33, "mean_absolute_difference_as_percent_of_the_mean_size": 330.0, "mean_absolute_difference_in_changes_between_members_as_percent_of_their_mean_size": null}}}, {"quantity": "the desorption energy of the lowest adsorbed product found, in eV", "methods_and_checks": ["Plane-wave PAW DFT on slabs in the DFT code, with no zero-point terms. A learned potential proposed the structures, r²SCAN+rVV10 converged them, and any other method is a single point on those. This sort of step hasn't been checked against measurements. In a related check of 14 measured bonds of H, O, Cl and I atoms to metals, r²SCAN+rVV10 overbound by a mean 12% (28% in the four with a halogen), where RPBE erred by 5%. RPBE has no dispersion term, so can put a state that dispersion binds, as it does a large adsorbed molecule, far too high. The methods' agreement is therefore also counted without it."], "members": [{"member": "1", "note": "Its own record lists a doubt. One of its adsorbed product's ligands still sits in a hollow of the terrace.", "r²SCAN+rVV10": 5.7, "rev-vdW-DF2": 5.31, "RPBE": 3.8}, {"member": "4", "note": "Its own record lists a doubt. One of its adsorbed product's ligands still sits in a hollow of the terrace.", "r²SCAN+rVV10": 5.82, "rev-vdW-DF2": 5.37, "RPBE": 3.82}, {"member": "9", "note": "No minimum of the adsorbed product was found."}], "agreement": {"margin": 0.03, "all methods but RPBE": {"on_each_member's_sign": {"agree": 2, "disagree": 0}, "on_each_pair's_order": {"agree": 1, "disagree": 0}}, "all methods": {"on_each_member's_sign": {"agree": 2, "disagree": 0}, "on_each_pair's_order": {"agree": 0, "disagree": 0, "too_close_to_tell": 1}}, "rev-vdW-DF2 against r²SCAN+rVV10": {"on_each_member's_sign": {"agree": 2, "disagree": 0}, "on_each_pair's_order": {"agree": 1, "disagree": 0}, "mean_difference": -0.42, "mean_absolute_difference_as_percent_of_the_mean_size": 7.3, "mean_absolute_difference_in_changes_between_members_as_percent_of_their_mean_size": 50.0}, "RPBE against r²SCAN+rVV10": {"on_each_member's_sign": {"agree": 2, "disagree": 0}, "on_each_pair's_order": {"agree": 0, "disagree": 0, "too_close_to_tell": 1}, "mean_difference": -1.95, "mean_absolute_difference_as_percent_of_the_mean_size": 33.9, "mean_absolute_difference_in_changes_between_members_as_percent_of_their_mean_size": 83.3}}}, {"quantity": "the reaction energy, to the product in the gas, in eV", "methods_and_checks": ["Plane-wave PAW DFT on slabs in the DFT code, with no zero-point terms. A learned potential proposed the structures, r²SCAN+rVV10 converged them, and any other method is a single point on those. This sort of step hasn't been checked against measurements. In a related check of 14 measured bonds of H, O, Cl and I atoms to metals, r²SCAN+rVV10 overbound by a mean 12% (28% in the four with a halogen), where RPBE erred by 5%. RPBE has no dispersion term, so can put a state that dispersion binds, as it does a large adsorbed molecule, far too high. The methods' agreement is therefore also counted without it."], "members": [{"member": "1", "note": "Its own record lists a doubt. It counts from a form of the surface 0.12 eV below the prepared one. One of its adsorbed product's ligands still sits in a hollow of the terrace.", "r²SCAN+rVV10": 5.79, "rev-vdW-DF2": 5.31, "RPBE": 3.57}, {"member": "4", "note": "Its own record lists a doubt. It counts from a form of the surface 0.24 eV below the prepared one. One of its adsorbed product's ligands still sits in a hollow of the terrace.", "r²SCAN+rVV10": 5.92, "rev-vdW-DF2": 5.37, "RPBE": 3.58}, {"member": "9", "note": "Its value was withheld."}], "agreement": {"margin": 0.03, "all methods but RPBE": {"on_each_member's_sign": {"agree": 2, "disagree": 0}, "on_each_pair's_order": {"agree": 1, "disagree": 0}}, "all methods": {"on_each_member's_sign": {"agree": 2, "disagree": 0}, "on_each_pair's_order": {"agree": 0, "disagree": 0, "too_close_to_tell": 1}}, "rev-vdW-DF2 against r²SCAN+rVV10": {"on_each_member's_sign": {"agree": 2, "disagree": 0}, "on_each_pair's_order": {"agree": 1, "disagree": 0}, "mean_difference": -0.515, "mean_absolute_difference_as_percent_of_the_mean_size": 8.8, "mean_absolute_difference_in_changes_between_members_as_percent_of_their_mean_size": 53.8}, "RPBE against r²SCAN+rVV10": {"on_each_member's_sign": {"agree": 2, "disagree": 0}, "on_each_pair's_order": {"agree": 0, "disagree": 0, "too_close_to_tell": 1}, "mean_difference": -2.28, "mean_absolute_difference_as_percent_of_the_mean_size": 38.9, "mean_absolute_difference_in_changes_between_members_as_percent_of_their_mean_size": 92.3}}}]}